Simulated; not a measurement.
{"formula": "CsRbSiSe3", "space_group": "C2/m", "property": "band gap", "method": {"name": "HSE06, without phonons or spin–orbit coupling, but for the values that name the coupling", "program": "dft", "known_error": "In our tests on 150 semiconductors to which it gave 1 to 4 eV, HSE06 missed the measured gap by 0.3 eV on average, and was up to about 1 eV too narrow in ionic ones."}, "notes": ["Coordinates of k are in the reciprocal axes of the conventional cell."], "caution": "The crystal's structure or ground state is in some doubt; see the notes after the results.", "structure": {"cell": {"a": 13.681, "b": 7.24, "c": 9.882, "beta": 122.18}, "sites": [["Cs", "4i", 0.0853, 0, 0.3655], ["Rb", "4i", 0.3047, 0, 0.1829], ["Si", "4i", 0.3884, 0, 0.8232], ["Se", "4g", 0, 0.261, 0], ["Se", "4i", 0.2132, 0, 0.786], ["Se", "4i", 0.3978, 0, 0.6057]], "relaxed_in": "r²SCAN+rVV10", "starting_structure": "a calculated one, made by putting other elements into a structure from the Materials Project or the Crystallography Open Database and relaxing it with the learned potential PET-OMat"}, "values": {"band_gap_eV": 3.07, "gap_type": "indirect", "valence_top_at": "Γ", "conduction_bottom_at": "zone-boundary point k = (1, 0, −0.5)", "least_direct_gap_eV": 3.21, "least_direct_gap_at": "zone-boundary point k = (1, 0, −0.5)", "band_gap_with_spin_orbit_eV": 3.06}, "ground_state": {"method": "r²SCAN+rVV10", "program": "dft", "energy_above_hull_meV_per_atom": 9, "band_gap_eV": 2.5, "magnetic_order": "none"}, "notes_on_the_results": {"notes": ["The gap with spin–orbit coupling is HSE06's, less the 0.01 eV that the coupling takes from the gap in r²SCAN on this structure.", "The remaining notes are on the crystal's structure and ground state.", "The crystal lies 9 meV per atom above another structure of this formula, one from OQMD in space group C2/m too but with its atoms arranged differently."]}, "run_times": {"this_property": ["HSE06 single point with band energies (12 atoms, 30 k-points, bands at 6 k-points): 38 s on 16 vCPUs (Intel Xeon).", "r²SCAN single point, 2 runs (12 atoms): 16 s (100 k-points) and 17 s (30 k-points) on 4 vCPUs (Intel Xeon).", "r²SCAN single point with band energies (12 atoms, 30 k-points, bands at 66 k-points): 6 s on 16 vCPUs (AMD EPYC).", "r²SCAN single point with band energies, 3 runs (12 atoms, 30 k-points): from 13 s to 28 s (both of those: bands at 22 k-points) on 4 vCPUs (Intel Xeon), summing to 60 s.", "r²SCAN+SOC single point with band energies (12 atoms, 30 k-points, with a search for the band edges over many further k-points): 27 s on 16 vCPUs (Intel Xeon).", "Together these used 25 vCPU-minutes.", "Of these, the runs added for a study of the band edges with spin–orbit coupling (methods run: r²SCAN, r²SCAN+SOC) used 15 vCPU-minutes.", "A calculation may also rest on runs that weren't added for it."]}}